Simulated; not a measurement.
{"formula": "ScAl2B28", "space_group": "P1", "property": "relaxed structure and formation energy", "method": {"name": "r²SCAN", "program": "dft", "known_error": "On alloys and other crystals with few anions or none in our tests, it missed measured formation enthalpies by 0.05 eV per atom and volumes by 1.5% on average. Its competing phases and elements may have used any of our builds. Put on one zero, their energies agreed within 0.13 meV per atom in nine of ten, but about one magnetic run in fifty ended in another state."}, "notes": ["A learned potential took the relaxation's first steps, and DFT finished it. No distortion of lower symmetry was looked for, except any that an order of spins or orbitals brings, so the crystal may be unstable against one.", "The hull is built from a list of measured and predicted phases of these elements, in the same method. Most of those were relaxed by a learned potential and then loosely by DFT, which in a few left the potential's cell as it was.", "In our tests the cohesive energies of 22 transition metals missed by 0.4 eV per atom on average, and a compound carries its elements' errors in proportion.", "A label such as Sc1 counts that element's sites, in the structure's order.", "The formation energy is relative to hcp Sc (ferromagnetic in r²SCAN, unlike the real metal; the moments lower that metal by about 40 meV per Sc atom), fcc Al and α-rhombohedral B.", "In an intermetallic compound, boride, carbide or silicide of a transition metal, the gap in r²SCAN can be too wide as well as too narrow."], "caution": "Some of these results are doubtful; see the notes after them.", "structure": {"cell": {"a": 7.198, "b": 7.183, "c": 10.921, "alpha": 100.92, "beta": 102.98, "gamma": 111.59}, "sites": [["Sc", "1a", 0.0181, 0.0079, 0.0121], ["Sc", "1a", 0.4825, 0.8036, 0.6791], ["Al", "1a", 0.2327, 0.3963, 0.8365], ["Al", "1a", 0.5563, 0.0549, 0.5022], ["Al", "1a", 0.5136, 0.4142, 0.1023], ["Al", "1a", 0.7866, 0.4302, 0.3601], ["B", "1a", 0.0414, 0.3197, 0.3947], ["B", "1a", 0.0416, 0.1821, 0.241], ["B", "1a", 0.0478, 0.4448, 0.2651], ["B", "1a", 0.1194, 0.7719, 0.518], ["B", "1a", 0.1206, 0.0101, 0.4886], ["B", "1a", 0.125, 0.7848, 0.6849], ["B", "1a", 0.1304, 0.0337, 0.7628], ["B", "1a", 0.1336, 0.1713, 0.6393], ["B", "1a", 0.2001, 0.1768, 0.3971], ["B", "1a", 0.2014, 0.3765, 0.0225], ["B", "1a", 0.2038, 0.6029, 0.4327], ["B", "1a", 0.2093, 0.6347, 0.769], ["B", "1a", 0.2143, 0.3734, 0.1858], ["B", "1a", 0.2343, 0.802, 0.0493], ["B", "1a", 0.2749, 0.0149, 0.6488], ["B", "1a", 0.2953, 0.4386, 0.5119], ["B", "1a", 0.3, 0.1801, 0.9248], ["B", "1a", 0.3004, 0.2032, 0.2634], ["B", "1a", 0.3052, 0.4432, 0.6726], ["B", "1a", 0.3088, 0.6326, 0.2996], ["B", "1a", 0.38, 0.6509, 0.0551], ["B", "1a", 0.3805, 0.7813, 0.9311], ["B", "1a", 0.3872, 0.0292, 0.0133], ["B", "1a", 0.386, 0.0377, 0.1798], ["B", "1a", 0.3891, 0.8032, 0.2094], ["B", "1a", 0.462, 0.364, 0.4306], ["B", "1a", 0.4674, 0.6258, 0.4543], ["B", "1a", 0.4686, 0.4874, 0.3043], ["B", "1a", 0.5417, 0.19, 0.7404], ["B", "1a", 0.5444, 0.3293, 0.8952], ["B", "1a", 0.5458, 0.4498, 0.7659], ["B", "1a", 0.6218, 0.0111, 0.9883], ["B", "1a", 0.6247, 0.7768, 0.0179], ["B", "1a", 0.6262, 0.7855, 0.1856], ["B", "1a", 0.6305, 0.1659, 0.143], ["B", "1a", 0.6311, 0.033, 0.2651], ["B", "1a", 0.7024, 0.1842, 0.8966], ["B", "1a", 0.7047, 0.3797, 0.5245], ["B", "1a", 0.7097, 0.6098, 0.9352], ["B", "1a", 0.7141, 0.6397, 0.2744], ["B", "1a", 0.7166, 0.3803, 0.685], ["B", "1a", 0.7342, 0.8032, 0.5493], ["B", "1a", 0.7763, 0.0126, 0.1489], ["B", "1a", 0.7997, 0.4462, 0.0161], ["B", "1a", 0.8033, 0.1827, 0.4258], ["B", "1a", 0.806, 0.2153, 0.7633], ["B", "1a", 0.8097, 0.637, 0.8014], ["B", "1a", 0.8131, 0.4403, 0.1755], ["B", "1a", 0.8799, 0.6488, 0.5597], ["B", "1a", 0.8774, 0.7854, 0.4352], ["B", "1a", 0.8896, 0.0348, 0.513], ["B", "1a", 0.8888, 0.0458, 0.6797], ["B", "1a", 0.8877, 0.8093, 0.71], ["B", "1a", 0.9641, 0.3738, 0.932], ["B", "1a", 0.9694, 0.6314, 0.9583], ["B", "1a", 0.971, 0.4968, 0.8016]], "relaxed_in": "r²SCAN", "before_relaxation": {"source": "a guess, made by putting other elements into another crystal's structure, and relaxing or resizing it with learned potentials", "space_group": "P1", "cell": {"a": 7.184, "b": 7.185, "c": 10.94, "alpha": 101.27, "beta": 102.8, "gamma": 111.35}, "sites": [["Sc", "1a", 0, 0, 0], ["Sc", "1a", 0.4959, 0.7977, 0.699], ["Al", "1a", 0.2144, 0.3825, 0.8313], ["Al", "1a", 0.4692, 0.0656, 0.407], ["Al", "1a", 0.5188, 0.4219, 0.1001], ["Al", "1a", 0.8159, 0.4509, 0.3697], ["B", "1a", 0.0413, 0.3195, 0.3936], ["B", "1a", 0.0417, 0.1835, 0.239], ["B", "1a", 0.0491, 0.4449, 0.2657], ["B", "1a", 0.1221, 0.7716, 0.52], ["B", "1a", 0.1244, 0.0078, 0.4899], ["B", "1a", 0.1253, 0.7815, 0.6854], ["B", "1a", 0.1318, 0.0321, 0.7629], ["B", "1a", 0.133, 0.1673, 0.6388], ["B", "1a", 0.2006, 0.1804, 0.3979], ["B", "1a", 0.2035, 0.3802, 0.0225], ["B", "1a", 0.2051, 0.6043, 0.4358], ["B", "1a", 0.2067, 0.63, 0.769], ["B", "1a", 0.2141, 0.3753, 0.1845], ["B", "1a", 0.2312, 0.8038, 0.0485], ["B", "1a", 0.2797, 0.0113, 0.6498], ["B", "1a", 0.2941, 0.4404, 0.514], ["B", "1a", 0.3018, 0.1833, 0.9244], ["B", "1a", 0.3032, 0.2098, 0.2634], ["B", "1a", 0.3029, 0.4396, 0.6731], ["B", "1a", 0.3095, 0.6375, 0.3037], ["B", "1a", 0.3794, 0.651, 0.0543], ["B", "1a", 0.3788, 0.7812, 0.9316], ["B", "1a", 0.3839, 0.0308, 0.0119], ["B", "1a", 0.3868, 0.0421, 0.1789], ["B", "1a", 0.3897, 0.8068, 0.2089], ["B", "1a", 0.4627, 0.3753, 0.4324], ["B", "1a", 0.4692, 0.6327, 0.4587], ["B", "1a", 0.4703, 0.494, 0.3046], ["B", "1a", 0.5432, 0.1873, 0.7395], ["B", "1a", 0.5431, 0.3287, 0.8939], ["B", "1a", 0.546, 0.4474, 0.7648], ["B", "1a", 0.6207, 0.0102, 0.9872], ["B", "1a", 0.6247, 0.777, 0.0173], ["B", "1a", 0.6259, 0.7849, 0.1846], ["B", "1a", 0.6306, 0.1688, 0.1418], ["B", "1a", 0.6357, 0.033, 0.2608], ["B", "1a", 0.7035, 0.1839, 0.8965], ["B", "1a", 0.704, 0.3754, 0.5237], ["B", "1a", 0.7082, 0.6093, 0.9344], ["B", "1a", 0.713, 0.6412, 0.2768], ["B", "1a", 0.715, 0.3742, 0.6826], ["B", "1a", 0.7343, 0.8068, 0.5505], ["B", "1a", 0.7777, 0.0126, 0.1477], ["B", "1a", 0.7976, 0.4451, 0.0158], ["B", "1a", 0.8006, 0.1834, 0.4276], ["B", "1a", 0.8044, 0.2121, 0.7625], ["B", "1a", 0.8085, 0.6342, 0.8008], ["B", "1a", 0.8131, 0.4388, 0.1765], ["B", "1a", 0.8784, 0.6506, 0.56], ["B", "1a", 0.8779, 0.7877, 0.4372], ["B", "1a", 0.8861, 0.0355, 0.5135], ["B", "1a", 0.8881, 0.0444, 0.6797], ["B", "1a", 0.8901, 0.8089, 0.711], ["B", "1a", 0.963, 0.373, 0.9326], ["B", "1a", 0.9675, 0.6308, 0.9592], ["B", "1a", 0.9677, 0.493, 0.8016]]}}, "values": {"formation_energy_eV_per_atom": -0.156, "energy_above_hull_meV_per_atom": 0, "cohesive_energy_eV_per_atom": 6.11, "band_gap_eV": 0.33, "density_g_per_cm3": 2.73, "volume_Å3_per_atom": 7.87, "magnetic_order": "none", "dimensions_of_bonding": 3, "is_polar": true, "nearest_neighbours_Å": {"B–B": 1.72, "Al–B": 2.03, "Sc–B": 2.41}, "neighbours": {"Sc1": "18 B at 2.45 to 3.13 Å [4 more B at 3.63 to 3.72 Å]", "Sc2": "16 B at 2.41 to 3.02 Å and 1 Al at 2.89 Å [2 more B at 3.17 to 3.18 Å]", "Al1 and Al3": "12 B at 2.03 to 2.48 Å [more B from 2.70 Å]", "Al2": "12 B (2 at 2.11 to 2.12 and 10 at 2.43 to 2.82 Å, the nearest two 58° apart) and 1 Sc at 2.89 Å [4 more B at 3.00 to 3.07 Å]", "Al4": "14 B at 2.07 to 2.65 Å [2 more B at 3.08 Å]", "B1, B3, B8, B34, B41, B44, B49, B50, B51 and B56": "6 B at 1.73 to 1.86 Å and 1 Al at 2.21 to 2.45 Å", "B2, B6, B14, B15, B16, B18, B24, B27, B33, B39, B43, B47, B52 and B55": "6 B at 1.73 to 1.86 Å and 1 Sc at 2.50 to 2.80 Å", "B4, B11, B13, B23, B29 and B42": "6 B at 1.75 to 1.85 Å, 1 Al at 2.46 to 2.65 Å and 1 Sc at 2.54 to 2.71 Å", "B5, B9, B20 and B25": "6 B at 1.72 to 1.85 Å", "B7, B22, B31 and B54": "6 B at 1.76 to 1.86 Å, 1 Al at 2.35 to 2.47 Å and 1 Sc at 3.02 to 3.05 Å", "B10 and B17": "4 B at 1.76 to 2.03 Å, 2 Al at 2.11 to 2.12 Å and 1 Sc at 2.45 Å", "B12 and B19": "4 B at 1.73 to 1.99 Å, 1 Al at 2.03 Å and 1 Sc at 2.41 to 2.42 Å", "B21, B28, B30 and B35": "6 B at 1.75 to 1.85 Å and 2 Al at 2.29 to 2.45 Å", "B26 and B36": "6 B at 1.76 to 1.83 Å and 1 Al at 2.53 to 2.55 Å", "B32 and B46": "6 B at 1.74 to 1.85 Å and 1 Sc at 2.81 to 2.82 Å", "B37 and B53": "6 B at 1.75 to 1.85 Å and 2 Sc at 2.84 to 3.13 Å", "B38, B45 and B48": "4 B (3 at 1.73 to 1.83 and 1 at 2.04 to 2.06 Å) and 2 Al at 2.05 to 2.12 Å", "B40": "4 B (2 at 1.74, 1 at 1.84 and 1 at 2.06 Å) and 2 Al at 2.04 and 2.08 Å"}, "shortest_distances_of_other_pairs_Å": {"Al–Al": 3.0}, "lowest_mixture_of_other_formulas": [{"formula": "Al3B28", "space_group": "P1", "share_of_atoms": 0.634, "formation_energy_eV_per_atom": -0.039, "structure_is_by_analogy": true}, {"formula": "ScB12", "space_group": "Fm-3m", "share_of_atoms": 0.338, "formation_energy_eV_per_atom": -0.227, "structure_is_from": "the Materials Project"}, {"formula": "Sc2AlB6", "space_group": "Pbam", "share_of_atoms": 0.028, "formation_energy_eV_per_atom": -0.693, "structure_is_from": "OQMD"}], "energy_above_that_mixture_meV_per_atom": -35}, "notes_on_the_results": {"notes": ["The crystal's relaxation moved far from the starting structure.", "No lower state came from starting with parallel spins.", "Whether the band gap is direct is left open, since the calculated cell is nearly 2 copies of a smaller one, whose bands it folds together."]}, "run_times": {"relaxation_and_ground_state": ["The learned potential PET-MAD, first guess at the structure, which DFT may not use (62 atoms): 18 s on 4 vCPUs (AMD EPYC).", "r²SCAN single point, 7 runs (62 atoms): from 23 s (75 k-points, light settings) to 2.5 min (192 k-points, spin-polarised) on 16 vCPUs (AMD EPYC), summing to 6.4 min.", "r²SCAN relaxation, 2 runs (62 atoms, 100 k-points): 1.8 min (11 steps) and 2.8 min (spin-polarised, 7 steps) on 16 vCPUs (AMD EPYC).", "r²SCAN single point with band energies, 3 runs (62 atoms, 60 k-points): from 37 s (bands at 60 k-points) to 56 s (bands at 191 k-points) on 16 vCPUs (AMD EPYC), summing to 2.4 min.", "Together these used 3.6 vCPU-hours."]}}